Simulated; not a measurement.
{"formula": "Li5RhO4", "space_group": "P2/m", "property": "Bader charges", "method": {"name": "r²SCAN, with Bader's analysis of the density", "program": "our DFT code", "known_error": "In our tests on over 100 crystals, our DFT code's and VASP's mean charges of an element differed by 0.01 e in the median, and by about 0.3 e at most, in perchlorates, where our DFT code's match a calculation with all the electrons."}, "notes": ["Sites are numbered by element in the order of the structure's list, and are given only where an element's atoms differ by 0.05 e or more.", "A Bader charge is not an oxidation state: in a salt it's usually smaller, and in an alloy it also counts how the atoms share the space.", "Our own script averages the atoms' charges, and gives any maximum of the density on a bond between two like atoms of a non-metal or metalloid to those atoms.", "The remaining notes are on the crystal's structure and ground state.", "In our tests on compounds of Rh, Ir, Pd, Pt or Au with oxygen or a halogen, the gap in r²SCAN was typically 30 to 50% narrower than HSE06's, which may itself be too wide."], "values": {"mean_charges_e": {"Li": 0.88, "Rh": 1.2, "O": -1.4}, "charges_of_unlike_sites_e": {"O1": -1.31, "O2": -1.48}, "mean_basin_volumes_Å3": {"Li": 2.8, "Rh": 12.4, "O": 14.3}}, "structure": {"cell": {"a": 4.956, "b": 3.153, "c": 5.341, "beta": 90.69}, "sites": [["Li", "1a", 0, 0, 0], ["Li", "2m", 0.3659, 0, 0.6766], ["Li", "2n", 0.3403, 0.5, 0.1562], ["Rh", "1f", 0, 0.5, 0.5], ["O", "2m", 0.2215, 0, 0.343], ["O", "2n", 0.2525, 0.5, 0.8205]], "relaxed_in": "r²SCAN", "starting_structure": "a calculated one from the Open Quantum Materials Database"}, "ground_state": {"method": "r²SCAN", "program": "our DFT code", "energy_above_hull_meV_per_atom": 12, "magnetic_order": "none"}, "run_times": {"this_property": ["Our DFT code, r²SCAN single point with Bader charges (10 atoms, 450 k-points): 10 s on 4 vCPUs (Intel Xeon)."]}}